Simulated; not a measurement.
{"formula": "WRh2Pt", "space_group": "I4/mmm", "property": "electric field gradients and quadrupole couplings", "method": {"name": "r²SCAN", "program": "dft", "known_error": "These runs use's own PAW data, which differ from the ground state's."}, "notes": ["The gradients are for atoms at rest. Vzz is the tensor's principal value of largest size.", "Spin–orbit coupling is left out, which can move the gradients at and beside W and Pt. In our tests it moved some heavy elements' by next to nothing, and Bi's in Bi₂Se₃ by over half.", "We haven't compared a gradient at W and Pt with measurement, so the known error doesn't cover it."], "caution": "Some of these results are doubtful; see the notes after them.", "structure": {"cell": {"a": 3.897, "c": 7.628}, "sites": [["W", "2a", 0, 0, 0], ["Rh", "4d", 0, 0.5, 0.25], ["Pt", "2b", 0, 0, 0.5]], "relaxed_in": "r²SCAN", "starting_structure": "a calculated one from the Alexandria database"}, "values": {"sites": {"W": {"Vzz_1e21_V_per_m2": -0.34, "asymmetry": 0.0}, "Rh": {"Vzz_1e21_V_per_m2": -0.76, "asymmetry": 0.0}, "Pt": {"Vzz_1e21_V_per_m2": -8.9, "asymmetry": 0.0, "Vzz_axis": "along c"}}}, "ground_state": {"method": "r²SCAN", "program": "dft", "energy_above_hull_meV_per_atom": 44, "magnetic_order": "none"}, "notes_on_the_results": {"notes": ["By Löwdin's projections in the DFT code, Pt's d orbitals hold 8.87 electrons, and dxy + dx²−y² − (dxz + dyz)/2 − dz² is −0.07, with z along the axis of Vzz. These counts move charge from anions to cations, so they compare only between sites with like neighbours, and to about 0.03 electron. A positive imbalance makes Vzz more positive, but uneven p orbitals, which aren't counted, often outweigh it.", "The gradient at Pt is what is left of large parts that cancel.", "At W and Rh, a coarser mesh of k-points may change the gradient by up to a quarter, or by 0.04 × 10²¹ V/m² where it is small."]}, "run_times": {"this_property": ["r²SCAN single point with electric field gradients (4 atoms, 18,000 k-points): 2.8 min on 4 vCPUs (Intel Xeon).", "r²SCAN single point with electric field gradients on a coarser k-mesh as a check (4 atoms, 6,615 k-points): 31 s on 4 vCPUs (Intel Xeon).", "r²SCAN single point (4 atoms, 3,456 k-points): 30 s on 4 vCPUs (Intel Xeon).", "Together these used 15 vCPU-minutes."]}}